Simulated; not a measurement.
{"subject": "Segregation of Ru in place of Ti to the coincidence interface of C54 TiSi2(001) with two sheets of graphene", "series": ["Guests in place of Ti at the coincidence interface of C54 TiSi2(001) with two sheets of graphene, in which the guest changes", "Ru in place of Ti at the interfaces of TiSi2 (C54), in which the other material or the faces that meet changes"], "method": "Plane-wave PAW r²SCAN+rVV10, at a cutoff of 450 eV, with no spin–orbit coupling, zero-point energy or entropy. The periodic cell has 111 sites and one guest for every 0.59 nm² of the interface, 8.2 Å from its images. Its size is fixed, and its second interface, whose atoms are held, is 16.0 Å away across the TiSi2. The learned potential PET-MAD proposed forms at the interface from 52 starts. r²SCAN+rVV10 relaxed 5 of those forms, mostly the likeliest to be lowest. The perfect crystal, in a cell of 96 sites, was searched likewise. Throughout, the perfect crystal included, the guest replaces one Ti atom. It may prefer another sort of site, which isn't compared here. A guest beside a vacancy wasn't tried, and a large one may lie lower there. Nor was it tried on the sites of the C or inside that, where it may lie lower. Relaxations ran to 0.015 eV/Å, looser than the program's default, on 6 k-points with a Gaussian smearing of 0.25 eV. Each energy is a single point on 41 k-points, at a smearing of 0.15 eV, with a search for lower electronic states, extrapolated to no smearing. In those the program solves a few k-points and interpolates to the rest, which isn't its default, and the search's trials take a coarser mesh. The other cells' meshes are about as dense. The other methods are such single points on r²SCAN+rVV10's lowest structures, scaled to their own volume of TiSi2: rev-vdW-DF2 (390 eV, lengths × 1.0059) and RPBE+D4 (390 eV, lengths × 0.9936). Neighbours are an element's atoms up to 1.25 times as far as its nearest. A segregation energy is a form's energy less that of the guest's lowest form in the perfect crystal, so a negative one means that the interface binds it. Whether the guest would dissolve or precipitate isn't tested.", "known_errors": "In our tests on 6 cases at interfaces, twice the area moved the lowest segregation energy by 0.04 eV on average (8% of the mean size, and at most 0.11 eV), and the change in the work of separation by 0.07 eV on average (8% of the mean size, and at most 0.18 eV). Harder searches on other potentials found a form over 0.05 eV lower, in the bulk or at the interface, in none of 20 random cases, and on the faces in 4 of 20. None of those tests had a compound wire or SiO2. ", "lab_check": "Too few measurements could be compared to pass or fail our segregation energies at interfaces. Against the only one, a loosely measured enthalpy at Al's interface with Al₂O₃, r²SCAN bound the guest too weakly, by 57% of the measured size.", "clean_interface": {"method": "r²SCAN+rVV10", "surface_cells_of_wire_and_partner": [1, 4], "angle_between_their_shortest_lattice_vectors_deg": 0.1, "wire_strain_percent": 0, "partner_principal_strains_percent": [-2.8, -3.4], "wire_thickness_A": 16.0, "partner_thickness_A": 6.6, "wire_atoms_in_a_full_layer": 9, "wire_atoms_added_at_the_interface": 0, "wires_outer_layers": [{"atoms": 1, "spacing_from_the_partners_first_layer_A": 2.15}, {"atoms": 8, "spacing_from_the_partners_first_layer_A": 3.26}], "pairs_across_the_interface": {"Si-C": {"shortest_A": 3.19}, "Ti-C": {"shortest_A": 2.44, "within_2.83_A": {"pairs_per_nm2": 10.2, "mean_A": 2.48}}}, "parted_face": "The faces keep the interface's own arrangement or number of atoms, so they aren't both perfect.", "work_of_adhesion_against_a_perfect_face_J_m2": 0.44, "work_of_parting_one_layer_within_the_wire_J_m2": 3.76, "found_by": "learned potentials' searches over translations and the number of the wire's formula units, with the lowest forms relaxed in r²SCAN+rVV10. The orientation and termination were chosen, and the interface was kept sharp.", "antisites": "The clean interface already has Si on a site of the crystal's Ti (2.0 Å from the plane). Sites here are named by their atoms in the clean cell. So a guest or vacancy in such an atom's place is really on the other sublattice, and its binding includes that antisite's removal, while the other element in its place restores the crystal's order."}, "in_the_perfect_crystal": [{"form": "in place of Ti", "r²SCAN+rVV10": {"site_without_the_guest": {"neighbours": "10 Si at a mean 2.66 Å and 4 Ti at a mean 3.19 Å", "Voronoi_volume_A3": 14.0}, "guest_to_neighbours_A": {"Si": [2.52, 2.52, 2.52, 2.53, 2.76, 2.77, 2.77, 2.77, 2.78, 2.79], "Ti": [3.2, 3.2, 3.2, 3.21]}, "guest_Voronoi_volume_A3": 14.1, "largest_move_of_the_host_A": 0.05, "guest_Bader_charge_e": -0.69}}], "at_the_interface": [{"form": "in place of Ti, 1.6 Å from the plane", "such_places_per_nm2": 1.7, "r²SCAN+rVV10": {"site_without_the_guest": {"neighbours": "7 Si at a mean 2.59 Å, 6 C at a mean 3.51 Å and 3 Ti at a mean 3.24 Å", "Voronoi_volume_A3": 16.2}, "guest_off_that_site_A": 0.38, "guest_to_neighbours_A": {"Si": [2.34, 2.38, 2.47, 2.49, 2.5, 2.62, 2.65], "Ti": [3.01, 3.01, 3.42]}, "guest_Voronoi_volume_A3": 15.3, "largest_move_of_the_host_A": 0.21, "guest_Bader_charge_e": -1.0, "segregation_energy_eV": -0.4}}, {"form": "in place of Ti, 1.6 Å from the plane (the roomiest site)", "such_places_per_nm2": 1.7, "r²SCAN+rVV10": {"site_without_the_guest": {"neighbours": "7 Si at a mean 2.61 Å, 6 C at a mean 3.48 Å and 3 Ti at a mean 3.25 Å", "Voronoi_volume_A3": 16.3}, "guest_off_that_site_A": 0.35, "guest_to_neighbours_A": {"Si": [2.32, 2.39, 2.45, 2.58, 2.59, 2.59, 2.59], "Ti": [3.0, 3.03, 3.58]}, "guest_Voronoi_volume_A3": 15.4, "largest_move_of_the_host_A": 0.26, "guest_Bader_charge_e": -0.99, "segregation_energy_eV": -0.29}}, {"form": "in place of Ti, 3.8 Å from the plane (the tightest site)", "such_places_per_nm2": 1.7, "r²SCAN+rVV10": {"site_without_the_guest": {"neighbours": "10 Si at a mean 2.62 Å and 4 Ti at a mean 3.19 Å", "Voronoi_volume_A3": 13.4}, "guest_to_neighbours_A": {"Si": [2.47, 2.47, 2.57, 2.58, 2.6, 2.62, 2.62, 2.65, 2.79, 2.86], "Ti": [3.12, 3.14, 3.25, 3.29]}, "guest_Voronoi_volume_A3": 13.3, "largest_move_of_the_host_A": 0.08, "guest_Bader_charge_e": -0.77, "segregation_energy_eV": 0.18}}, {"form": "in place of Ti, 1.7 Å from the plane", "such_places_per_nm2": 1.7, "r²SCAN+rVV10": {"site_without_the_guest": {"neighbours": "6 C at a mean 2.48 Å, 4 Si at a mean 2.63 Å and 3 Ti at a mean 3.31 Å", "Voronoi_volume_A3": 14.8}, "guest_off_that_site_A": 1.1, "guest_to_neighbours_A": {"Si": [2.43, 2.47, 2.49, 2.5, 2.71, 2.71], "Ti": [2.45]}, "guest_Voronoi_volume_A3": 16.1, "largest_move_of_the_host_A": 0.34, "guest_Bader_charge_e": -0.71, "segregation_energy_eV": 0.22}}, {"form": "in place of Ti, 3.7 Å from the plane", "such_places_per_nm2": 1.7, "r²SCAN+rVV10": {"site_without_the_guest": {"neighbours": "11 Si at a mean 2.74 Å and 3 Ti at a mean 3.24 Å", "Voronoi_volume_A3": 15.0}, "guest_to_neighbours_A": {"Si": [2.43, 2.44, 2.5, 2.64, 2.68, 2.78, 2.82, 2.86, 2.92, 2.93], "Ti": [3.09, 3.15, 3.4]}, "guest_Voronoi_volume_A3": 14.6, "largest_move_of_the_host_A": 0.31, "guest_Bader_charge_e": -0.68, "segregation_energy_eV": 0.58}}], "lowest_form": {"segregation_energy_eV": {"r²SCAN+rVV10": -0.4, "rev-vdW-DF2": -0.35, "RPBE+D4": -0.06}, "agreement": "The methods agree on the sign. In r²SCAN+rVV10, rev-vdW-DF2 and RPBE+D4 the interface binds the guest. They span 0.34 eV, or 85% of the largest."}, "cohesion": {"method": "The cell is parted between its two materials by 13 Å of vacuum, with a dipole correction, and relaxed. The change in the work of separation is the guest's energy on the faces less that in its lowest form at the interface (Rice and Wang's measure), so a positive one strengthens it and a negative one embrittles it. This is ideal brittle parting, with no plasticity, and it matters only as far as the guest gathers there. r²SCAN+rVV10 relaxed 4 of the potential's forms on the faces. The two materials stay joined at the cell's second interface.", "lab_check": "This sort missed its lab check, of the sign of a guest's effect on adhesion. With the guest in the lowest form that counted on either face, r²SCAN (in some cases r²SCAN+rVV10) had the right sign in 12 of 13 cases where it lowers a measured adhesion, and in 6 of 11 where it raises one (3 of 11 before we found values on oxides' faces unsound, and stopped counting them). With the guest kept on the wire's face those were 9 of 13 and 9 of 11. Most of the measurements are loose, and a bare face can be far more reactive than a real one.", "doubts": ["Some of these results are doubtful; see the notes after them."], "with_the_guest_on_the_face_of_the_wire": {"form": "in place of Ti, 0.7 Å beneath the outermost plane of the face of TiSi2, though open to the vacuum", "r²SCAN+rVV10": {"site_without_the_guest": {"neighbours": "7 Si at a mean 2.62 Å and 3 Ti at a mean 3.12 Å"}, "guest_off_that_site_A": 0.31, "guest_to_neighbours_A": {"Si": [2.32, 2.39, 2.46, 2.54, 2.61, 2.64, 2.65], "Ti": [3.02, 3.03, 3.14]}, "largest_move_of_the_host_A": 0.24, "guest_Bader_charge_e": -1.04, "change_in_work_function_eV": 0.2, "segregation_energy_eV": -0.56}, "change_in_work_of_separation_eV_per_guest": {"r²SCAN+rVV10": -0.17, "rev-vdW-DF2": -0.21, "RPBE+D4": -0.2}, "at_this_coverage": {"r²SCAN+rVV10": {"J_m2": -0.05, "percent_of_the_clean_work": -8.3}}, "agreement": "The methods agree on the sign. In r²SCAN+rVV10, rev-vdW-DF2 and RPBE+D4 it lowers the work of this parting, which may not be the easiest. They span 0.04 eV, or 19% of the largest."}, "with_the_guest_on_the_face_of_the_other_material": "No form there counted, so there's no value, though that parting may be the easier one.", "notes_on_the_results": {"doubts": ["So its faces are metastable, and the value of a guest that disturbs them is unsure by up to about 0.4 eV."]}}, "structure": {"about": "The lowest form at the interface, relaxed in r²SCAN+rVV10, in Å, from the guest outwards. The interface is normal to z.", "cell": [[7.103, 4.125, 0.0], [-7.145, 4.125, 0.0], [0.772, -0.391, 22.646]], "atoms": "Ru 0.00 0.00 0.00; Si -0.02 1.39 -1.88; Si -0.01 -1.44 -1.89; Si -1.07 -2.22 0.06; Si -0.19 2.47 0.30; Si 2.12 -1.28 0.37; Si 2.29 1.22 0.34; Si -2.30 1.25 0.45; Ti 2.35 -0.07 -1.87; Ti -2.45 -0.14 -1.74; Ti -2.94 -1.08 1.37; C -0.52 0.17 3.66; C 0.67 -0.52 3.70; Si 2.26 2.53 -1.84; C -1.70 -0.52 3.51; Si -2.45 2.56 -1.77; C -0.53 1.54 3.67; Si 2.42 -2.67 -1.81; C 1.85 0.17 3.66; Si 1.10 0.58 -3.98; C 0.67 -1.89 3.65; Si -1.25 -0.76 -3.93; C -1.69 -1.89 3.41; C 0.66 2.23 3.63; C 1.84 1.54 3.59; C -0.50 -2.58 3.50; Ti -0.07 4.06 -1.68; C -2.90 0.18 3.52; C -1.72 2.24 3.61; Ti 4.56 -0.20 0.35; Ti -1.27 1.96 -3.96; Ti 1.16 -2.16 -3.95; C 3.04 -0.52 3.59; C 1.86 -2.58 3.67; Si -4.86 -0.07 0.01; C -2.91 1.55 3.62; C 3.02 2.23 3.44; C 0.65 3.61 3.58; C 3.05 -1.89 3.67; Si 4.67 1.23 -1.82; Si 1.13 3.39 -3.91; Si 3.59 -0.77 -3.96; Si -3.66 0.56 -3.93; C -4.09 -0.52 3.50; C 4.22 0.16 3.39; C 4.22 1.54 3.33; Ti 3.51 1.97 -3.94; Si -1.27 0.57 -6.07; Si 1.17 -0.77 -6.08; C -5.28 0.18 3.60; C 5.42 -0.52 3.46; Ti 1.12 1.98 -6.06; Ti -1.23 -2.16 -6.05; C -0.45 0.20 6.83; C -0.45 -1.18 6.81; C 0.73 0.89 6.87; Si 3.47 0.57 -6.06; Si -1.23 3.37 -6.06; Si 5.87 0.57 -3.89; C -1.64 0.89 6.82; Si -3.58 -0.77 -6.06; C 1.92 0.20 6.89; C 0.74 -1.86 6.87; C -1.63 -1.86 6.78; C 1.93 -1.18 6.90; C 0.72 2.26 6.87; Ti -3.62 1.96 -6.07; C -1.65 2.26 6.83; C -2.83 0.20 6.82; C -2.82 -1.18 6.80; C -0.47 2.95 6.84; C 6.61 0.17 3.50; C 3.10 0.89 6.86; C 0.75 -3.24 6.88; C 1.91 2.95 6.87; C 3.12 -1.86 6.89; C 3.10 2.26 6.84; C -4.02 0.89 6.87; C 4.29 0.20 6.82; C 4.30 -1.18 6.84; Ti -0.05 -0.09 -8.19; Si -6.03 0.57 -6.06; Si -0.11 2.65 -8.18; Si 2.35 1.29 -8.18; Si -2.40 1.29 -8.18; Si 2.29 -1.48 -8.19; C -5.20 0.20 6.89; Si 0.00 -2.83 -8.18; Si -2.45 -1.48 -8.17; C 5.48 0.89 6.79; Ti 4.70 -0.09 -8.18; Ti -4.80 -0.09 -8.18; C 6.67 0.20 6.83; Si -0.36 -1.20 10.23; Ti -0.48 1.59 10.19; Si -0.05 1.31 -10.30; Si 1.77 0.25 10.24; Si -0.07 -1.49 -10.31; Ti 2.32 -0.09 -10.35; Ti -2.43 -0.09 -10.34; Si -2.95 0.24 10.23; Ti 1.91 -2.54 10.18; Si 2.01 2.92 10.24; Si 2.29 2.64 -10.30; Si -2.46 2.64 -10.30; Ti -0.08 4.04 -10.35; Ti 4.27 1.58 10.19; Si 4.41 -1.21 10.24; Si 4.70 1.31 -10.30; Si -4.80 1.30 -10.31; Si 6.53 0.26 10.23"}, "run_times": ["r²SCAN+rVV10 stresses of the perfect crystal, for its lattice, in the DFT code (6 atoms): 131 s on 16 vCPUs (AMD EPYC).", "relaxations with the learned potential PET-MAD, which propose the guest's sites, 3 runs (96 to 111 atoms): 47 to 226 s each on 16 vCPUs (AMD EPYC, Intel Xeon).", "r²SCAN+rVV10 relaxation, 15 runs (96 to 111 atoms): 91 to 942 s each on 8 vCPUs (AMD EPYC, AMD EPYC 9755, Intel Xeon).", "r²SCAN+rVV10 single point, with a search for lower electronic states, in the DFT code, 9 runs (96 to 111 atoms): 432 to 3,561 s each on 8 vCPUs (AMD EPYC, AMD EPYC 9755, Intel Xeon).", "rev-vdW-DF2 stresses of the perfect crystal, for its lattice, in the DFT code (6 atoms): 64 s on 16 vCPUs (AMD EPYC).", "rev-vdW-DF2 single point, with a search for lower electronic states, in the DFT code, 6 runs (96 to 111 atoms): 179 to 880 s each on 8 vCPUs (AMD EPYC, AMD EPYC 9755, Intel Xeon).", "RPBE+D4 stresses of the perfect crystal, for its lattice, in the DFT code (6 atoms): 67 s on 16 vCPUs (AMD EPYC).", "RPBE+D4 single point, with a search for lower electronic states, in the DFT code, 6 runs (96 to 111 atoms): 198 to 1,356 s each on 8 vCPUs (AMD EPYC, Intel Xeon).", "r²SCAN+rVV10 single point, with a search for lower electronic states, in the DFT code, in which at least one calculation stopped for want of memory, 2 runs (111 atoms): 1,157 to 1,405 s each on 8 vCPUs (AMD EPYC 9755).", "r²SCAN+rVV10 single point, with a search for lower electronic states, in the DFT code, 2 runs (111 atoms): 1,065 to 1,216 s each on 16 vCPUs (Intel Xeon, Intel Xeon 6975P-C).", "rev-vdW-DF2 single point, with a search for lower electronic states, in the DFT code (111 atoms): 712 s on 16 vCPUs (Intel Xeon).", "RPBE+D4 single point, with a search for lower electronic states, in the DFT code (111 atoms): 517 s on 16 vCPUs (Intel Xeon)."]}